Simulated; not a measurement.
{"formula": "Ti2CBi", "space_group": "R-3m", "property": "relaxed structure and formation energy", "method": {"name": "r²SCAN", "program": "dft", "known_error": "On compounds other than oxides and halides in our tests, it missed measured formation enthalpies by 0.06 eV per atom and volumes by 1.6% on average. Its competing phases and elements may have used any of our builds. Put on one zero, their energies agreed within 0.13 meV per atom in nine of ten, but about one magnetic run in fifty ended in another state."}, "notes": ["A learned potential took the relaxation's first steps, and DFT finished it. No distortion of lower symmetry was looked for, except any that an order of spins or orbitals brings, so the crystal may be unstable against one.", "The values with spin–orbit coupling rest on a further run, with no atom moved and the spins started along c. All the others leave it out. In our tests on four compounds of Pb, formation energies lay 0.12 eV per atom below measured enthalpies on average without the coupling, and 0.03 below with it.", "The hull is built from a list of measured and predicted phases of these elements, in the same method. Most of those were relaxed by a learned potential and then loosely by DFT, which in a few left the potential's cell as it was.", "In our tests the cohesive energies of 22 transition metals missed by 0.4 eV per atom on average, and a compound carries its elements' errors in proportion.", "Without spin–orbit coupling, which lowers free atoms of Tl, Pb, Bi and Po, the cohesive energy is too high.", "The states at the Fermi level are averaged over about 0.1 eV.", "The formation energy is relative to ω-Ti (lower in r²SCAN than its usual form), graphite and rhombohedral Bi."], "caution": "Some of these results are doubtful; see the notes after them.", "structure": {"cell": {"a": 3.288, "c": 20.658}, "sites": [["Ti", "6c", 0, 0, 0.2838], ["C", "3a", 0, 0, 0], ["Bi", "3b", 0, 0, 0.5]], "relaxed_in": "r²SCAN", "before_relaxation": {"source": "a calculated one from the Alexandria database", "space_group": "R-3m", "cell": {"a": 3.297, "c": 20.857}, "sites": [["Ti", "6c", 0, 0, 0.2841], ["C", "3a", 0, 0, 0], ["Bi", "3b", 0, 0, 0.5]]}}, "values": {"formation_energy_eV_per_atom": -0.592, "energy_above_hull_meV_per_atom": 81, "cohesive_energy_eV_per_atom": 5.41, "band_gap_eV": 0.0, "states_at_fermi_level_per_eV_per_atom": 0.69, "unenhanced_sommerfeld_coefficient_mJ_per_K2_per_mol_of_atoms": 1.62, "density_g_per_cm3": 8.16, "volume_Å3_per_atom": 16.12, "magnetic_order": "ferromagnetic", "kind_of_order_is_decided_in_this_method": false, "net_moment_μB_per_formula_unit": 0.33, "formation_energy_with_spin_orbit_eV_per_atom": -0.571, "band_gap_with_spin_orbit_eV": 0.0, "states_at_fermi_level_with_spin_orbit_per_eV_per_atom": 0.69, "dimensions_of_bonding": 3, "is_polar": false, "nearest_neighbours_Å": {"Ti–C": 2.16, "Ti–Bi": 3.08}, "neighbours": {"Ti": "3 C at 2.16 Å, 9 Ti (3 at 2.79 and 6 at 3.29 Å) and 3 Bi at 3.08 Å", "C": "6 Ti at 2.16 Å [CTi₆ octahedron, angles 81 to 99°]", "Bi": "6 Ti at 3.08 Å and 6 Bi at 3.29 Å [cuboctahedron]"}, "lowest_mixture_of_other_formulas": [{"formula": "Ti6C5", "space_group": "C2/m", "share_of_atoms": 0.55, "formation_energy_eV_per_atom": -0.984, "structure_is_from": "Alexandria"}, {"formula": "Ti8Bi9", "space_group": "P4/nmm", "share_of_atoms": 0.364, "formation_energy_eV_per_atom": -0.227, "structure_is_from": "the Materials Project"}, {"formula": "TiBi2", "space_group": "I4/mcm", "share_of_atoms": 0.086, "formation_energy_eV_per_atom": -0.164, "structure_is_by_analogy": true}], "energy_above_that_mixture_meV_per_atom": 47}, "notes_on_the_results": {"notes": ["Through its 3 C, Ti shares edges with 3 Ti, and corners with 9 Ti (Ti–C–Ti 99 to 180°). That count leaves out Bi.", "The crystal lies 81 meV per atom above another structure of this formula, one built by analogy with a form of Ti₂AuC, in space group P2_1/m. That structure has a formation energy of −0.673 eV per atom and 18.3 Å³ per atom, and is listed with 8 atoms in its primitive cell. On its own mesh of k-points, that structure's gap is zero in r²SCAN.", "The magnetic order is undecided, since the lowest states are too close to rank with confidence. DFT often gives a metal weak moments that the real one lacks, so this one's may not be real."]}, "run_times": {"relaxation_and_ground_state": ["The learned potential PET-MAD, first guess at the structure, which DFT may not use (4 atoms): 6 s on 4 vCPUs (AMD EPYC).", "r²SCAN single point, 7 runs: from 5 s (4 atoms, 578 k-points, light settings) to 12 s (4 atoms, 578 k-points, spin-polarised, light settings) on 4 vCPUs (Intel Xeon), summing to 50 s.", "r²SCAN single point, 2 runs (8 atoms, 392 k-points, spin-polarised, light settings): 5 to 8 s each on 16 vCPUs (Intel Xeon).", "r²SCAN relaxation (4 atoms, 722 k-points, 6 steps): 9 s on 4 vCPUs (Intel Xeon).", "r²SCAN relaxation, 2 runs (4 atoms, 3,200 k-points, 5 steps): 9 s and 20 s (spin-polarised) on 16 vCPUs (Intel Xeon).", "r²SCAN single point with band energies (4 atoms, 3,200 k-points, bands at 319 k-points, spin-polarised): 13 s on 16 vCPUs (Intel Xeon).", "r²SCAN single point with density of states (4 atoms, 2,700 k-points, spin-polarised): 10 s on 16 vCPUs (Intel Xeon).", "r²SCAN+SOC single point with density of states (4 atoms, 2,700 k-points): 21 s on 16 vCPUs (Intel Xeon).", "Together these used 27 vCPU-minutes."]}}